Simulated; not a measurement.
{"series": "Crystals in Fd-3m with 4 Be and 2 X in the primitive cell: Hall coefficients", "what_changes": "the element X, and at times its site or the structure's type", "about": "These values are gathered from the members' own records, and the series may have further members that aren't given here. A pair of members is compared in the methods that have both. The methods disagree on it if two put it in opposite orders, each by more than any stated margin, and it's otherwise too close to tell if one is within that margin. Signs are counted likewise. A percentage is null where the mean size is within the margin. Agreement between methods doesn't show that they're right.", "quantities": [{"quantity": "the mean weak-field Hall coefficient at 295 K, for equal mean free paths, in 1e-10 m³/C", "methods_and_checks": ["Plane-wave PAW DFT, on perfect crystals at zero pressure, some of which may really be disordered, or stable only at another pressure or temperature. The main method is r²SCAN. Every method takes the main one's 0 K lattice. The transport is semiclassical, and the scattering isn't calculated: all states are assumed to have equal paths. The mean is a third of the Hall tensor's trace, and is negative for electrons. Our Hall coefficients missed their lab check, which was fixed beforehand for equal paths. In 15 nonmagnetic compounds at room temperature, two of them silicides and none an aluminide, the main method's differed from the measured ones by a median 59%, with one sign wrong, and 5 of 14 elements' signs were wrong too. For equal times the compounds' differed by 57%, with no sign wrong. With the phonons' own scattering they differed by 39%, with no sign wrong, in the 14 that gave a value. Most of the measurements are of films or were read off figures, and three doubtful ones were left out. Other studies of three of our worst misses, which we looked for only afterwards, differ from those used by up to tenfold and lie nearer to ours, so these figures may overstate our errors up to twofold."], "members": [{"member": "CuBe2 (Fd-3m)", "note": "The mean Hall coefficient's sign depends on the scattering: r²SCAN's for equal paths is the opposite of that for equal times, and so may be wrong. In r²SCAN its bands' parts of the mean Hall coefficient for equal paths nearly cancel, so unequal scattering could change even its sign.", "r²SCAN": 0.471, "PBEsol": 0.449, "LAK": 0.357, "HSE06": 0.369}, {"member": "NbBe2 (Fd-3m)", "note": "In HSE06 the program warned of a possible lower state, with a gap or unpaired spins, though true metals can get that warning too. None was searched for. In r²SCAN its bands' parts of the mean Hall coefficient for equal paths nearly cancel, so unequal scattering could change even its sign.", "r²SCAN": 3.46, "PBEsol": 1.27, "LAK": 2.21, "HSE06": 2.38, "r²SCAN with spin–orbit coupling": 3.41}, {"member": "TaBe2 (Fd-3m)", "note": "In HSE06 the program warned of a possible lower state, with a gap or unpaired spins, though true metals can get that warning too. None was searched for. The mean Hall coefficient's sign depends on the scattering: r²SCAN's for equal paths is the opposite of that for equal times, and so may be wrong. In r²SCAN its bands' parts of the mean Hall coefficient for equal paths nearly cancel, so unequal scattering could change even its sign.", "r²SCAN": -0.386, "PBEsol": -0.357, "LAK": -0.326, "HSE06": -1.13, "r²SCAN with spin–orbit coupling": -1.14}], "agreement": {"margin": 0.05, "all methods": {"on_each_member's_sign": {"agree": 3, "disagree": 0}, "on_each_pair's_order": {"agree": 3, "disagree": 0}}, "PBEsol against r²SCAN": {"on_each_member's_sign": {"agree": 3, "disagree": 0}, "on_each_pair's_order": {"agree": 3, "disagree": 0}, "mean_difference": -0.728, "mean_absolute_difference_as_percent_of_the_mean_size": 51.9, "mean_absolute_difference_in_changes_between_members_as_percent_of_their_mean_size": 57.7}, "LAK against r²SCAN": {"on_each_member's_sign": {"agree": 3, "disagree": 0}, "on_each_pair's_order": {"agree": 3, "disagree": 0}, "mean_difference": -0.435, "mean_absolute_difference_as_percent_of_the_mean_size": 33.0, "mean_absolute_difference_in_changes_between_members_as_percent_of_their_mean_size": 34.1}, "HSE06 against r²SCAN": {"on_each_member's_sign": {"agree": 3, "disagree": 0}, "on_each_pair's_order": {"agree": 3, "disagree": 0}, "mean_difference": -0.642, "mean_absolute_difference_as_percent_of_the_mean_size": 44.6, "mean_absolute_difference_in_changes_between_members_as_percent_of_their_mean_size": 25.4}, "r²SCAN with spin–orbit coupling against r²SCAN": {"on_each_member's_sign": {"agree": 2, "disagree": 0}, "on_each_pair's_order": {"agree": 1, "disagree": 0}, "mean_difference": -0.402, "mean_absolute_difference_as_percent_of_the_mean_size": 20.9, "mean_absolute_difference_in_changes_between_members_as_percent_of_their_mean_size": 18.3}}}, {"quantity": "the mean weak-field Hall coefficient at 295 K, for equal relaxation times, in 1e-10 m³/C", "methods_and_checks": ["Plane-wave PAW DFT, on perfect crystals at zero pressure, some of which may really be disordered, or stable only at another pressure or temperature. The main method is r²SCAN. Every method takes the main one's 0 K lattice. The transport is semiclassical, and the scattering isn't calculated: all states are assumed to have equal times. The mean is a third of the Hall tensor's trace, and is negative for electrons. Our Hall coefficients missed their lab check, which was fixed beforehand for equal paths. In 15 nonmagnetic compounds at room temperature, two of them silicides and none an aluminide, the main method's differed from the measured ones by a median 59%, with one sign wrong, and 5 of 14 elements' signs were wrong too. For equal times the compounds' differed by 57%, with no sign wrong. With the phonons' own scattering they differed by 39%, with no sign wrong, in the 14 that gave a value. Most of the measurements are of films or were read off figures, and three doubtful ones were left out. Other studies of three of our worst misses, which we looked for only afterwards, differ from those used by up to tenfold and lie nearer to ours, so these figures may overstate our errors up to twofold."], "members": [{"member": "CuBe2 (Fd-3m)", "note": "The mean Hall coefficient's sign depends on the scattering: r²SCAN's for equal paths is the opposite of that for equal times, and so may be wrong. In r²SCAN its bands' parts of the mean Hall coefficient for equal paths nearly cancel, so unequal scattering could change even its sign.", "r²SCAN": -0.214, "PBEsol": -0.219, "LAK": -0.252, "HSE06": -0.601}, {"member": "NbBe2 (Fd-3m)", "note": "In HSE06 the program warned of a possible lower state, with a gap or unpaired spins, though true metals can get that warning too. None was searched for. In r²SCAN its bands' parts of the mean Hall coefficient for equal paths nearly cancel, so unequal scattering could change even its sign.", "r²SCAN": 3.14, "PBEsol": -2.53, "LAK": 2.19, "HSE06": 2.34, "r²SCAN with spin–orbit coupling": 2.6}, {"member": "TaBe2 (Fd-3m)", "note": "In HSE06 the program warned of a possible lower state, with a gap or unpaired spins, though true metals can get that warning too. None was searched for. The mean Hall coefficient's sign depends on the scattering: r²SCAN's for equal paths is the opposite of that for equal times, and so may be wrong. In r²SCAN its bands' parts of the mean Hall coefficient for equal paths nearly cancel, so unequal scattering could change even its sign.", "r²SCAN": 0.082, "PBEsol": -1.46, "LAK": 1.13, "HSE06": -0.001, "r²SCAN with spin–orbit coupling": -0.193}], "agreement": {"margin": 0.05, "all methods": {"on_each_member's_sign": {"agree": 1, "disagree": 2}, "on_each_pair's_order": {"agree": 0, "disagree": 3}}, "PBEsol against r²SCAN": {"on_each_member's_sign": {"agree": 1, "disagree": 2}, "on_each_pair's_order": {"agree": 0, "disagree": 3}, "mean_difference": -2.41, "mean_absolute_difference_as_percent_of_the_mean_size": 210.0, "mean_absolute_difference_in_changes_between_members_as_percent_of_their_mean_size": 168.9}, "LAK against r²SCAN": {"on_each_member's_sign": {"agree": 3, "disagree": 0}, "on_each_pair's_order": {"agree": 3, "disagree": 0}, "mean_difference": 0.02, "mean_absolute_difference_as_percent_of_the_mean_size": 59.3, "mean_absolute_difference_in_changes_between_members_as_percent_of_their_mean_size": 59.6}, "HSE06 against r²SCAN": {"on_each_member's_sign": {"agree": 2, "disagree": 0, "too_close_to_tell": 1}, "on_each_pair's_order": {"agree": 3, "disagree": 0}, "mean_difference": -0.423, "mean_absolute_difference_as_percent_of_the_mean_size": 37.0, "mean_absolute_difference_in_changes_between_members_as_percent_of_their_mean_size": 21.4}, "r²SCAN with spin–orbit coupling against r²SCAN": {"on_each_member's_sign": {"agree": 1, "disagree": 1}, "on_each_pair's_order": {"agree": 1, "disagree": 0}, "mean_difference": -0.408, "mean_absolute_difference_as_percent_of_the_mean_size": 25.3, "mean_absolute_difference_in_changes_between_members_as_percent_of_their_mean_size": 8.7}}}, {"quantity": "the transverse magnetoresistance at 295 K, in 10 T and for a path of 10 nm, in %", "methods_and_checks": ["Plane-wave PAW DFT, on perfect crystals at zero pressure, some of which may really be disordered, or stable only at another pressure or temperature. The main method is r²SCAN. Every method takes the main one's 0 K lattice. The transport is semiclassical, and the scattering isn't calculated: all states are assumed to have equal paths. It's a mean over three axes at right angles, and has no lab check."], "members": [{"member": "CuBe2 (Fd-3m)", "r²SCAN": 1.3, "PBEsol": 1.3, "LAK": 1.3, "HSE06": 1.4}, {"member": "NbBe2 (Fd-3m)", "note": "In HSE06 the program warned of a possible lower state, with a gap or unpaired spins, though true metals can get that warning too. None was searched for.", "r²SCAN": 2.0, "PBEsol": 2.3, "LAK": 1.4, "HSE06": 1.3, "r²SCAN with spin–orbit coupling": 1.9}, {"member": "TaBe2 (Fd-3m)", "note": "In HSE06 the program warned of a possible lower state, with a gap or unpaired spins, though true metals can get that warning too. None was searched for.", "r²SCAN": 0.88, "PBEsol": 1.0, "LAK": 0.83, "HSE06": 0.86, "r²SCAN with spin–orbit coupling": 0.82}], "agreement": {"margin": 0.01, "all methods": {"on_each_member's_sign": {"agree": 3, "disagree": 0}, "on_each_pair's_order": {"agree": 2, "disagree": 1}}, "PBEsol against r²SCAN": {"on_each_member's_sign": {"agree": 3, "disagree": 0}, "on_each_pair's_order": {"agree": 3, "disagree": 0}, "mean_difference": 0.14, "mean_absolute_difference_as_percent_of_the_mean_size": 10.0, "mean_absolute_difference_in_changes_between_members_as_percent_of_their_mean_size": 26.8}, "LAK against r²SCAN": {"on_each_member's_sign": {"agree": 3, "disagree": 0}, "on_each_pair's_order": {"agree": 3, "disagree": 0}, "mean_difference": -0.217, "mean_absolute_difference_as_percent_of_the_mean_size": 15.6, "mean_absolute_difference_in_changes_between_members_as_percent_of_their_mean_size": 53.6}, "HSE06 against r²SCAN": {"on_each_member's_sign": {"agree": 3, "disagree": 0}, "on_each_pair's_order": {"agree": 2, "disagree": 1}, "mean_difference": -0.207, "mean_absolute_difference_as_percent_of_the_mean_size": 19.6, "mean_absolute_difference_in_changes_between_members_as_percent_of_their_mean_size": 71.4}, "r²SCAN with spin–orbit coupling against r²SCAN": {"on_each_member's_sign": {"agree": 2, "disagree": 0}, "on_each_pair's_order": {"agree": 1, "disagree": 0}, "mean_difference": -0.08, "mean_absolute_difference_as_percent_of_the_mean_size": 5.6, "mean_absolute_difference_in_changes_between_members_as_percent_of_their_mean_size": 3.6}}}]}